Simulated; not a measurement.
{"material": "amorphous Al₅₆Si₂₆Zn₁₈ oxide", "family": "silicate glasses and oxynitrides", "design": {"base": "Al", "second": "Si", "second_percent": 26, "third": "Zn", "third_percent": 18, "fourth": null, "fourth_percent": 0, "nitrogen": 0}, "nominal_atomic_percent": {"Al": 22.05, "O": 60.63, "Si": 10.24, "Zn": 7.09}, "method": "One cell of this glass, which learned potentials quenched from the melt and DFT then relaxed. One cell's values scatter about the glass's. Springs kept the hot anions from pairing. So fast a quench leaves more disorder than a real glass has, and the composition may really crystallise or unmix. VASP then calculated the cells in r²SCAN+rVV10 at one k-point, without spin. A cell counts as relaxed if no force is over 0.15 eV/Å. A learned potential proposes how the ions follow a strain or a field, and directions in which it slides are pinned. That can leave one cell's modulus a fifth too high. The moduli are Voigt's averages, an upper bound. Neighbours are counted within 1.32 times the cation's usual distance to its three nearest anions, and their means are over the cations. The mean bond length averages each kind of bond's median. The formation energy is from the elements' crystals and molecules, whose runs had their own cutoff and k-meshes, with no correction. The electrons' responses are plain r²SCAN's. The spectrum is of independent electrons on a finer mesh, with the empty bands raised by HSE06's shift. Tauc's line is fitted where α is 30,000 to 200,000 per cm, and no gap is given where it ends well below the cells' lowest transitions. The index is at 633 nm, from ε∞ in a finite field, with that spectrum's dispersion.", "check_against_measurements": {"summary": "Against measurements on dense films and bulk glasses of oxides and oxynitrides, this method's mean error, and its root-mean-square error in a change, were: density 1% low and 5% (45 cases); Young's modulus 18% low and 21% (29 cases); index 1% high and 3% (34 cases); dielectric constant κ 3% low and 37% (76 cases); Tauc gap 13% low and 23% (31 cases, and 1 with no value). Over amorphous materials of all sorts, they were 1% high and 2% for 50 bond lengths, and 1% high and 13% for 53 coordination numbers. No formation energy or thermal conductivity was compared.", "properties": {"density": {"bar": "met", "least_change_taken_as_resolved": "12%"}, "Young's modulus": {"bar": "missed, with an error in a change of 21% (23% among films), against a bar of 11% and 64% for predicting no change", "least_change_taken_as_resolved": "26%"}, "refractive index": {"bar": "missed, with an error in a change of 4.1% among films, against a bar of 3.5% and 19% for predicting no change", "least_change_taken_as_resolved": "7%"}, "dielectric constant κ": {"bar": "missed, with an error in a change of 37% (45% among films), against a bar of 15% and 90% for predicting no change", "least_change_taken_as_resolved": "57%"}, "Tauc gap": {"bar": "missed, with an error in a change of 23%, against a bar of 9% and 39% for predicting no change", "least_change_taken_as_resolved": "26%"}, "mean bond length": {"bar": "missed, with an error in a change of 2.7% among films, against a bar of 2% and 22% for predicting no change", "least_change_taken_as_resolved": "4%"}, "mean coordination number": {"bar": "missed, with an error in a change of 13% (15% among films), against a bar of 10% and 69% for predicting no change", "least_change_taken_as_resolved": "17%"}}}, "atoms_in_the_cell": {"Al": 22, "O": 60, "Si": 10, "Zn": 7}, "density_g_per_cm3": 3.381, "youngs_modulus_gpa": 120.861, "mean_coordination": 4.487, "mean_bond_length_angstrom": 1.811, "formation_energy_ev_per_atom": -2.895, "static_dielectric_constant": 8.601, "refractive_index": 1.676, "tauc_gap_ev": 4.875, "bulk_modulus_gpa": 83.3, "shear_modulus_gpa": 48.03, "electronic_dielectric_constant": 2.764, "hse06_gap_between_levels_at_gamma_ev": 4.943, "failures": [], "structure_from_the_learned_potential": {"cubic_cell_side_angstrom": 10.429, "positions_angstrom": {"Al": [[8.245, 4.478, 8.646], [4.913, 0.041, 1.845], [5.64, 8.818, 4.712], [2.921, 8.287, 2.699], [1.136, 3.06, 2.609], [0.878, 0.707, 9.043], [1.546, 10.421, 1.525], [10.144, 9.93, 6.173], [2.338, 6.253, 6.804], [4.9, 0.467, 7.175], [9.957, 5.427, 6.363], [5.035, 5.576, 5.373], [6.721, 2.944, 6.378], [2.829, 9.164, 5.662], [0.744, 7.592, 0.303], [6.471, 9.628, 9.681], [6.729, 5.102, 0.34], [9.367, 2.119, 6.838], [9.182, 9.833, 0.32], [2.449, 9.242, 8.238], [5.696, 4.034, 2.816], [1.954, 2.264, 5.471]], "O": [[0.394, 3.411, 1.048], [8.745, 5.876, 7.594], [7.403, 4.227, 2.951], [3.711, 5.832, 8.1], [2.267, 3.099, 7.087], [5.833, 9.162, 0.935], [4.693, 2.011, 8.175], [0.775, 9.795, 7.869], [5.167, 2.506, 3.348], [0.299, 2.094, 8.238], [9.698, 7.688, 3.681], [9.785, 3.159, 3.397], [1.141, 9.034, 5.027], [5.625, 1.613, 5.85], [1.335, 8.626, 1.619], [3.237, 10.005, 2.053], [4.913, 5.284, 3.674], [5.034, 10.258, 8.891], [5.451, 0.033, 3.6], [2.227, 7.741, 9.543], [0.235, 5.986, 0.598], [9.168, 10.119, 4.473], [3.343, 2.882, 9.982], [5.989, 6.986, 5.872], [10.209, 3.695, 6.533], [2.68, 7.964, 6.989], [4.899, 1.221, 0.594], [0.442, 1.274, 5.694], [3.244, 10.297, 6.943], [6.65, 6.625, 1.141], [8.389, 4.515, 0.171], [10.115, 4.172, 9.084], [8.743, 9.534, 1.973], [3.319, 5.567, 5.595], [7.032, 8.311, 8.584], [8.015, 2.789, 5.179], [8.826, 5.299, 4.921], [7.885, 0.111, 9.907], [6.575, 5.15, 9.016], [1.915, 6.979, 3.472], [7.91, 2.996, 7.704], [2.646, 0.398, 9.46], [5.788, 9.608, 6.271], [0.713, 6.529, 5.661], [9.077, 8.345, 6.472], [5.602, 4.268, 6.408], [7.219, 8.372, 3.959], [3.067, 5.424, 0.157], [2.834, 3.749, 2.079], [8.826, 0.48, 6.978], [1.163, 5.317, 7.697], [3.291, 1.238, 4.817], [4.798, 7.325, 9.856], [0.308, 0.307, 0.223], [4.181, 7.386, 1.953], [5.276, 4.198, 1.042], [3.87, 8.575, 4.38], [1.114, 1.255, 2.636], [1.725, 3.513, 4.267], [9.777, 8.33, 9.98]], "Si": [[4.844, 1.386, 4.401], [8.52, 3.901, 4.061], [3.605, 3.984, 0.702], [0.834, 3.675, 7.841], [0.712, 7.539, 4.397], [4.113, 1.344, 9.603], [5.392, 7.57, 0.968], [10.072, 4.542, 0.264], [3.403, 6.556, 9.516], [8.67, 8.972, 3.445]], "Zn": [[7.931, 7.027, 5.38], [7.537, 9.552, 7.033], [2.854, 5.056, 3.749], [4.048, 3.802, 7.622], [6.064, 6.712, 7.951], [8.989, 7.685, 8.375], [10.001, 1.266, 3.843]]}}, "structure_relaxed_by_dft": {"cubic_cell_side_angstrom": 10.402, "positions_angstrom": {"Al": [[8.219, 4.461, 8.632], [4.916, 0.054, 1.846], [5.618, 8.749, 4.725], [2.916, 8.27, 2.695], [1.145, 3.041, 2.61], [0.867, 0.705, 9.025], [1.554, 10.393, 1.519], [10.115, 9.901, 6.161], [2.331, 6.248, 6.777], [4.88, 0.477, 7.159], [9.929, 5.415, 6.347], [5.022, 5.57, 5.347], [6.71, 2.935, 6.364], [2.815, 9.17, 5.643], [0.736, 7.573, 0.311], [6.453, 9.609, 9.656], [6.718, 5.083, 0.354], [9.348, 2.111, 6.811], [9.151, 9.817, 0.314], [2.437, 9.219, 8.223], [5.676, 4.011, 2.803], [1.949, 2.245, 5.461]], "O": [[0.423, 3.396, 1.042], [8.709, 5.856, 7.571], [7.383, 4.2, 2.926], [3.724, 5.832, 8.07], [2.268, 3.082, 7.073], [5.825, 9.147, 0.933], [4.697, 2.025, 8.158], [0.764, 9.772, 7.847], [5.151, 2.483, 3.327], [0.295, 2.09, 8.221], [9.668, 7.662, 3.661], [9.772, 3.154, 3.376], [1.13, 9.014, 5.012], [5.611, 1.616, 5.835], [1.331, 8.605, 1.621], [3.242, 9.98, 2.041], [4.913, 5.275, 3.651], [5.017, 10.243, 8.875], [5.446, 0.015, 3.596], [2.212, 7.724, 9.519], [0.224, 5.973, 0.616], [9.132, 10.085, 4.462], [3.317, 2.869, 9.955], [5.952, 6.995, 5.84], [10.187, 3.688, 6.512], [2.669, 7.955, 6.963], [4.9, 1.24, 0.6], [0.432, 1.266, 5.682], [3.223, 10.289, 6.937], [6.652, 6.613, 1.145], [8.37, 4.49, 0.177], [10.092, 4.171, 9.061], [8.71, 9.508, 1.957], [3.312, 5.545, 5.581], [7.008, 8.286, 8.565], [8.001, 2.777, 5.162], [8.803, 5.283, 4.901], [7.862, 0.129, 9.868], [6.552, 5.131, 9.003], [1.91, 6.954, 3.454], [7.893, 2.983, 7.686], [2.635, 0.394, 9.443], [5.753, 9.586, 6.262], [0.713, 6.509, 5.648], [9.054, 8.316, 6.451], [5.611, 4.276, 6.379], [7.187, 8.336, 3.939], [3.051, 5.407, 0.149], [2.834, 3.737, 2.083], [8.798, 0.477, 6.965], [1.176, 5.308, 7.685], [3.281, 1.213, 4.806], [4.791, 7.311, 9.836], [0.305, 0.309, 0.231], [4.168, 7.359, 1.949], [5.259, 4.188, 1.035], [3.847, 8.554, 4.371], [1.122, 1.241, 2.64], [1.729, 3.497, 4.266], [9.747, 8.313, 9.952]], "Si": [[4.836, 1.364, 4.387], [8.502, 3.887, 4.038], [3.593, 3.972, 0.699], [0.84, 3.666, 7.824], [0.707, 7.517, 4.378], [4.108, 1.339, 9.581], [5.388, 7.555, 0.976], [10.052, 4.523, 0.271], [3.394, 6.546, 9.492], [8.632, 8.942, 3.427]], "Zn": [[7.91, 7.001, 5.36], [7.509, 9.527, 7.012], [2.839, 5.054, 3.73], [4.042, 3.812, 7.604], [6.032, 6.694, 7.937], [8.964, 7.664, 8.352], [9.958, 1.251, 3.816]]}}, "run_times": ["melt and quench on the learned potential PET-MAD-S 1.6 (with VASP's single points, to correct its pressure), 6 runs (99 to 102 atoms): 4,680 to 6,276 s each on 4 vCPUs (AMD EPYC, Intel Xeon).", "r²SCAN+rVV10 relaxation in VASP, 6 runs (99 to 102 atoms): 518 to 688 s each on 16 vCPUs (AMD EPYC, Intel Xeon).", "r²SCAN response to a field in VASP, 4 runs (99 to 102 atoms): 630 to 1,247 s each on 16 vCPUs (AMD EPYC, Intel Xeon).", "r²SCAN+rVV10 force constants in VASP, 4 runs (99 to 102 atoms): 782 to 1,188 s each on 16 vCPUs (AMD EPYC, Intel Xeon).", "r²SCAN+rVV10 elastic constants in VASP, 6 runs (99 to 102 atoms): 1,456 to 2,334 s each on 16 vCPUs (AMD EPYC, Intel Xeon).", "HSE06 levels in VASP, 4 runs (99 to 102 atoms): 113 to 222 s each on 16 vCPUs (AMD EPYC, Intel Xeon).", "r²SCAN optical spectrum in VASP, 4 runs (99 to 102 atoms): 284 to 606 s each on 16 vCPUs (AMD EPYC, Intel Xeon)."]}